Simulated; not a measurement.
{"material": "amorphous La₂O₃", "defect": "Be in place of La", "method": "These results are calculated by density functional theory, in the hybrid HSE06 unless a key names another functional. The film is modelled by 6 periodic cells, with no surface, which were chosen from 9 for a low energy and a wide gap. First the learned potential PET-MAD-S 1.6 quenched them from the melt at about 400 K/ps, with springs to keep hot anions from pairing. r²SCAN then aged each by keeping whichever of over 100 local disturbances lowered it, and r²SCAN+rVV10 relaxed it to zero stress. Plain r²SCAN then relaxed its atoms once more. Each site is a random La atom of a cell. The film only relaxes about the defect, and isn't melted or annealed with it, so an impurity that was there during growth may be bonded otherwise. Our plane-wave PAW DFT code relaxed each charge at fixed volume and spin, first in r²SCAN (500 eV) from distorted starts and from the neighbouring charges' structures, and then in HSE06 (450 eV) from the best of those, at Γ. Spin–orbit coupling and zero-point motion are left out. Charged cells have Kumagai and Oba's correction, and vertical levels that of Gake et al., both in our own code, with the film's dielectric constants from perturbation theory in r²SCAN, at Γ in one to three of its cells.", "known_error": "In our tests, mostly on vacancies, H and main-group guests in oxides and nitrides, a site's thermodynamic level in HSE06 moved by 0.05 eV in VASP at the same structures (root mean square), by 0.2 in a cell four times as large, and by 0.2 with 60% more starts, which moved a mean of six sites by 0.1. Most hardly moved, and a few by 1 eV or more. Those starts moved HSE06's vertical levels by 0.4 eV, and formation energies in both HSE06 and r²SCAN by 0.2, apart from two sites in Si₃N₄. Where we compared them, HSE06's gaps of such cells lay from about 1.5 eV under measured ones (SiO₂ and AlN) to about 1 over (Nb₂O₅), so whether a level near an edge is in a real film's gap isn't settled.", "check_against_measurements": "In HSE06, eleven vertical levels in amorphous oxides were 0.9 eV from measured absorption, photoemission and detrapping energies (root mean square), which misses our bar of 0.6, though an absorption also has the attraction that these leave out. The error in a change was 1.2 eV, against 2.1 for predicting none. HSE06's thermodynamic levels in two silicate glasses failed against redox potentials in melts: under 80% of pairs were in order, and changes were worse than predicting none. A melt compensates each charge and these cells don't, and the errors follow the defect's charge, by about 1 eV for each unit.", "definitions": "A level is the Fermi level at which two relaxed charges are equal in energy, whatever barrier lies between them. A vertical level keeps the atoms of its first charge, and has no attraction between electron and hole. Each method's edges are its own highest filled and lowest empty levels of the same cell with nothing added. They can be tail states, and they and the film's own traps can lie on the miscoordinated atoms that a fast quench leaves. U is the level at which a charge gains an electron less that at which it loses one. It is given only at sites where every carrier is on or beside the defect, and the spin on the Be changes in both steps with no bond between anions made or broken, so its mean needn't be the difference of the mean levels. A carrier counts as spread if under about half of it lies in a sphere of 15 atoms' volume. So small a cell can't hold a shallow, hydrogen-like state. A state with no unpaired electron is spin-restricted. Each method has its own state of each charge, which is the lowest that it found, except that one with a spread carrier has to be 0.7 eV lower to count, and one with a carrier trapped elsewhere 0.5 eV. Charges that weren't tried can be lower, as the film itself can trap further carriers. A bond is any contact within 0.45 Å of the covalent radii's sum that no third atom bridges at over 80°. Formation energies have the Fermi level at the method's own valence edge, and exchange atoms with hcp Be and double hcp La. They leave out what the glass itself gained, where undoing the defect shows a gain. If the Be held all the change, its formal valence would be the charge plus 3. An atom's spin or share is that in its Voronoi cell.", "charges_tried": ["0", "−1"], "site": "3 of 6", "place_angstrom": [11.58, 7.22, 1.03], "bonds_of_the_La_that_was_there_in_r2scan": "O at 2.43, O at 2.47, O at 2.47, O at 2.48, O at 2.52, O at 2.57, O at 2.94 Å", "the_host_cells_atoms_by_number_of_bonds_in_r2scan": {"La": {"5": 4, "6": 26, "7": 11, "8": 1}, "O": {"3": 3, "4": 49, "5": 10, "6": 1}}, "structure_before_relaxing_made_from_the_r2scan_host": {"lattice_angstrom": [[12.016, 0.162, -0.108], [0.164, 12.496, -0.089], [-0.107, -0.09, 12.37]], "positions_angstrom": {"La1": [8.09, 1.04, 2.44], "La2": [10.42, 8.41, 5.29], "La3": [-0.1, 2.39, 2.33], "La4": [3.98, 11.62, 10.92], "La5": [6.99, 3.82, 8.95], "La6": [6.84, 1.63, 11.67], "La7": [10.46, 0.33, 5.22], "La8": [6.87, 6.96, 11.58], "La9": [8.24, 8.17, 2.29], "La10": [6.95, 2.65, 5.37], "La11": [9.88, 7.03, 9.17], "La12": [1.73, 8.96, 7.64], "La13": [0.61, 5.46, 6.5], "La14": [4.09, 5.59, 7.23], "La15": [5.44, 10.59, 2.0], "La16": [4.31, 4.54, 11.42], "La17": [10.5, 10.83, 1.85], "La18": [5.06, 8.24, 4.88], "La19": [2.74, 5.06, 3.24], "La20": [1.53, 2.1, 5.25], "La21": [10.28, 0.56, 11.14], "La22": [1.36, 2.12, 11.33], "La23": [0.82, 9.83, 11.17], "La24": [10.09, 4.97, 3.71], "La25": [1.81, 8.53, 3.94], "La26": [10.39, 3.1, 8.25], "La27": [7.29, 0.26, 8.06], "La28": [10.23, 10.38, 8.37], "La29": [7.69, 10.49, 11.68], "La30": [0.91, -0.04, 8.38], "La31": [6.61, 9.13, 8.41], "La32": [4.17, 1.62, 1.96], "La33": [3.94, 2.12, 8.11], "La34": [3.46, 7.8, 0.71], "La35": [1.84, 11.6, 1.88], "La36": [6.62, 4.45, 1.97], "La37": [7.77, 6.21, 6.21], "La38": [7.89, 10.69, 4.97], "La39": [4.38, 11.75, 5.57], "La40": [9.56, 4.2, 12.11], "La41": [1.01, 6.06, 10.17], "O42": [9.82, 9.05, 0.65], "O43": [1.26, 7.61, 11.94], "O44": [11.86, 8.51, 9.18], "O45": [8.92, 2.59, 10.29], "O46": [5.72, 7.41, 7.06], "O47": [6.34, 10.86, 6.94], "O48": [0.58, 9.56, 2.28], "O49": [10.22, 6.06, 5.81], "O50": [6.15, 2.35, 3.12], "O51": [3.91, 8.79, 2.81], "O52": [0.32, 0.38, 3.64], "O53": [2.62, 3.73, 6.58], "O54": [11.26, 2.4, 12.38], "O55": [11.62, 11.53, 9.78], "O56": [3.37, 6.47, 4.98], "O57": [8.02, 0.51, 4.67], "O58": [4.53, 4.22, 9.1], "O59": [2.13, 6.62, 8.14], "O60": [2.72, 0.95, 9.76], "O61": [5.93, 1.59, 9.54], "O62": [8.09, 8.43, 10.17], "O63": [5.25, 2.86, 0.33], "O64": [6.81, 4.64, 11.18], "O65": [5.87, 10.48, 10.16], "O66": [5.72, 10.38, 4.26], "O67": [11.59, 5.16, 8.44], "O68": [8.32, 2.35, 7.31], "O69": [7.88, 10.73, 2.4], "O70": [11.08, 4.86, 1.6], "O71": [0.34, 4.13, 4.52], "O72": [11.8, 1.82, 9.55], "O73": [8.12, 6.11, 1.14], "O74": [1.67, 6.81, 2.33], "O75": [3.26, 9.58, 5.79], "O76": [7.74, 4.77, 4.2], "O77": [6.17, 4.46, 6.73], "O78": [0.59, 7.74, 5.82], "O79": [8.89, 12.37, 12.69], "O80": [10.71, 6.13, 11.22], "O81": [5.46, 1.21, 6.56], "O82": [3.86, 12.18, 3.16], "O83": [8.54, 5.4, 8.36], "O84": [1.99, 4.29, 11.29], "O85": [2.57, 0.61, 6.73], "O86": [9.27, 11.73, 6.82], "O87": [14.35, 10.63, 9.37], "O88": [2.57, 0.74, 0.43], "O89": [5.75, -0.14, 0.42], "O90": [3.02, 10.16, 12.54], "O91": [4.43, 5.47, 1.65], "O92": [7.6, 8.12, 4.58], "O93": [12.02, 11.83, 0.25], "O94": [8.65, 11.66, 9.81], "O95": [4.6, 6.82, 11.29], "O96": [10.21, 10.54, 4.2], "O97": [9.96, 2.22, 3.42], "O98": [6.44, 8.77, 0.72], "O99": [10.35, 7.37, 3.17], "O100": [0.09, 10.6, 7.09], "O101": [2.34, 2.74, 2.95], "O102": [8.15, 2.97, 0.99], "O103": [11.69, 1.76, 6.62], "O104": [8.92, 8.48, 7.31], "Be105": [11.58, 7.22, 1.03]}}, "gap_in_hse06_ev": 4.67, "gap_in_r2scan_ev": 3.67, "levels": [{"charges": "0/−1", "above_valence_edge_in_hse06_ev": 0.8, "below_conduction_edge_in_hse06_ev": 3.86, "above_valence_edge_in_r2scan_ev": 0.21, "notes_on_hse06": ["Here a carrier lies mainly on the film's atoms beyond the defect's first neighbours at charge 0, in a trap that the film has anyway or that the defect made."]}], "states_in_hse06": [{"charge": "0", "unpaired_electrons": 1, "carriers": "some trapped elsewhere in the film", "lowest_of_the_charges_tried_at_fermi_levels": "below 0.80 eV", "formation_energy_in_r2scan_ev": 5.39, "bonds_of_the_added_Be": "O at 1.54, O at 1.56, O at 1.57 Å", "atoms_with_most_spin": [{"atom": "O57", "spin": 0.59, "from_the_added_atom_angstrom": 7.2, "bonds": "La at 2.45, La at 2.60, La at 2.64, La at 2.65 Å"}, {"atom": "O86", "spin": 0.37, "from_the_added_atom_angstrom": 7.5, "bonds": "La at 2.40, La at 2.40, La at 2.43, La at 2.53 Å"}], "other_minima": [{"uncorrected_energy_over_this_in_hse06_ev": 0.51, "unpaired_electrons": 1, "carriers": "on or beside the defect"}], "unpaired_electrons_tried_in_either_method": [1], "starts": {"HSE06": 3, "r²SCAN": 13}, "largest_force_ev_per_angstrom": 0.023, "relaxed_positions_of_atoms_that_moved_over_0.15_angstrom": {"La2": [10.35, 8.22, 5.21], "La3": [-0.06, 2.14, 2.29], "La7": [10.79, -0.06, 5.38], "La8": [7.46, 6.85, 11.21], "La9": [8.35, 8.04, 2.12], "La11": [9.89, 6.91, 8.71], "La12": [1.66, 8.95, 7.51], "La15": [5.6, 10.76, 2.07], "La16": [4.46, 4.74, 11.36], "La18": [4.83, 8.2, 4.67], "La19": [2.74, 5.16, 2.94], "La21": [10.33, 0.66, 11.28], "La23": [0.99, 9.61, 11.14], "La24": [10.0, 4.56, 3.99], "La25": [1.55, 8.48, 3.66], "La26": [10.5, 2.9, 8.29], "La28": [10.14, 10.37, 8.57], "La30": [0.98, -0.11, 8.51], "La34": [4.08, 8.05, 0.38], "La37": [7.54, 6.29, 6.06], "La38": [7.86, 10.52, 5.06], "O42": [9.41, 9.42, 0.56], "O43": [2.0, 7.59, 11.5], "O46": [5.54, 7.48, 6.81], "O48": [0.57, 9.8, 2.1], "O49": [9.98, 5.97, 6.04], "O51": [3.65, 8.72, 2.67], "O52": [0.57, 0.36, 3.92], "O53": [2.57, 3.73, 6.77], "O54": [11.4, 2.64, 12.32], "O55": [11.61, 11.4, 10.08], "O56": [3.31, 6.29, 4.84], "O57": [8.24, 0.41, 5.09], "O62": [8.33, 8.82, 9.92], "O63": [5.22, 3.03, 0.4], "O64": [6.89, 4.51, 11.19], "O68": [8.3, 2.52, 7.39], "O69": [7.83, 11.16, 2.66], "O70": [11.13, 4.79, 1.93], "O71": [0.16, 3.9, 4.87], "O72": [11.88, 1.71, 9.64], "O74": [0.99, 6.53, 2.57], "O75": [3.1, 9.55, 5.66], "O79": [8.73, 12.54, 12.66], "O80": [9.81, 6.03, 10.79], "O83": [7.72, 6.19, 8.56], "O84": [2.14, 4.35, 11.11], "O88": [2.51, 0.87, 0.53], "O89": [5.63, -0.03, 0.41], "O91": [4.46, 5.72, 1.47], "O92": [7.55, 8.04, 4.35], "O93": [11.81, 12.57, 0.92], "O94": [8.71, 11.87, 9.78], "O95": [5.19, 6.92, 11.04], "O96": [10.23, 10.33, 4.17], "O98": [6.45, 8.93, 0.77], "O99": [10.42, 7.0, 3.15], "O100": [-0.02, 10.69, 7.12], "O103": [11.73, 1.55, 6.76], "O104": [8.89, 8.68, 7.03], "Be105": [11.54, 6.24, 2.36]}}, {"charge": "−1", "unpaired_electrons": 0, "lowest_of_the_charges_tried_at_fermi_levels": "above 0.80 eV", "formation_energy_in_r2scan_ev": 5.6, "correction_included_in_hse06_ev": 0.26, "bonds_of_the_added_Be": "O at 1.54, O at 1.57, O at 1.57 Å", "unpaired_electrons_tried_in_either_method": [0], "starts": {"HSE06": 1, "r²SCAN": 9}, "largest_force_ev_per_angstrom": 0.033, "relaxed_positions_of_atoms_that_moved_over_0.15_angstrom": {"La3": [-0.12, 2.17, 2.31], "La5": [7.06, 3.93, 8.89], "La6": [6.88, 1.77, 11.66], "La8": [7.46, 6.85, 11.22], "La9": [8.34, 8.09, 2.13], "La11": [9.91, 6.93, 8.72], "La15": [5.55, 10.73, 2.06], "La16": [4.46, 4.73, 11.33], "La18": [4.87, 8.22, 4.7], "La19": [2.72, 5.14, 2.94], "La21": [10.33, 0.65, 11.28], "La23": [0.99, 9.58, 11.16], "La24": [9.98, 4.62, 3.99], "La25": [1.6, 8.49, 3.7], "La26": [10.5, 2.92, 8.32], "La28": [10.15, 10.38, 8.58], "La30": [0.96, -0.15, 8.49], "La34": [4.09, 8.02, 0.39], "La37": [7.56, 6.32, 6.07], "O42": [9.45, 9.42, 0.57], "O43": [2.01, 7.56, 11.52], "O46": [5.54, 7.49, 6.84], "O48": [0.58, 9.82, 2.17], "O49": [10.01, 6.01, 6.01], "O51": [3.7, 8.72, 2.69], "O52": [0.47, 0.43, 3.91], "O53": [2.58, 3.72, 6.73], "O54": [11.4, 2.66, 12.32], "O55": [11.63, 11.4, 10.12], "O56": [3.33, 6.3, 4.82], "O62": [8.32, 8.81, 9.95], "O63": [5.21, 3.01, 0.34], "O64": [6.89, 4.5, 11.16], "O68": [8.36, 2.5, 7.33], "O69": [7.8, 11.04, 2.57], "O70": [11.1, 4.85, 1.93], "O71": [0.15, 3.9, 4.84], "O72": [11.88, 1.69, 9.63], "O74": [1.0, 6.55, 2.58], "O75": [3.13, 9.54, 5.66], "O79": [8.79, 12.49, 12.68], "O80": [9.81, 6.03, 10.79], "O83": [7.75, 6.16, 8.56], "O84": [2.14, 4.3, 11.08], "O89": [5.67, -0.01, 0.46], "O91": [4.43, 5.69, 1.45], "O92": [7.56, 8.09, 4.38], "O93": [11.84, 12.59, 0.91], "O94": [8.69, 11.89, 9.83], "O95": [5.18, 6.91, 11.04], "O99": [10.43, 7.07, 3.17], "O100": [0.07, 10.54, 7.26], "O103": [11.7, 1.58, 6.75], "O104": [8.93, 8.63, 7.08], "Be105": [11.53, 6.29, 2.37]}}]}